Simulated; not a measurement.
{"formula": "WCl4", "space_group": "P-1", "property": "an error bar on a formation energy", "method": {"name": "BEEF-vdW's ensemble, starting from the crystal as relaxed in r²SCAN+U+rVV10 (U = 3 eV on W)", "program": "VASP 6.6.1", "settings": {"compare": "elements"}, "run_in": "BEEF-vdW", "as_run": ["Energies in BEEF-vdW, by VASP. Each spread is one standard deviation over its ensemble of functionals, with the structures and densities held.", "The crystal was relaxed again in BEEF-vdW, from its ground state's magnetic order, and its volume grew by 6.4%, its space group became C2/m and it lost its moments.", "In BEEF-vdW the crystal relaxed again into space group C2/m. So a difference from a value for the ground state's structure may be partly the structure's."], "by_quantity": ["formation energy: BEEF-vdW, with its ensemble's spread"], "in_general": "The crystal, its elements and competing phases are relaxed in BEEF-vdW, which has an ensemble of variants (Wellendorff et al., 2012). All variants are GGAs with the same dispersion, so their spread misses shared errors. Of our 124 nonmagnetic compounds, 65% had a measured enthalpy within one spread. BEEF-vdW's formation enthalpies averaged 0.18 eV per atom too shallow for insulators, 0.12 for carbides, nitrides and borides, and about right for intermetallics. VASP gives the energies, their parts, forces and stresses, and ASE makes the ensemble's members from the parts. Our own scripts step the structures to their minima, take differences between phases, and work out the members' spread and shares."}, "notes": ["Energies in BEEF-vdW, by VASP. Each spread is one standard deviation over its ensemble of functionals, with the structures and densities held.", "It wasn't set against any competing phase.", "BEEF-vdW is run without the Hubbard U that the ground state had on W, so a partly filled shell's gap may shrink or close.", "All the ensemble's functionals are GGAs, so its spread leaves out what a U or exact exchange would do to d or f electrons with moments. Our 124 test compounds had no moments."], "values": {"formation_energy_in_BEEF-vdW_in_eV_per_atom": "-0.951 (relaxed again into space group C2/m)", "spread_of_the_formation_energy_over_BEEF-vdW's_ensemble_in_eV_per_atom": "0.189 (relaxed again into space group C2/m)"}, "structure": {"cell": {"a": 6.724, "b": 6.839, "c": 6.901, "alpha": 104.88, "beta": 106.7, "gamma": 115.57}, "sites": [["W", "2i", 0.2459, 0.2465, 0.0004], ["Cl", "2i", 0.0221, 0.7996, 0.8192], ["Cl", "2i", 0.0363, 0.7713, 0.3012], ["Cl", "2i", 0.4701, 0.7349, 0.6989], ["Cl", "2i", 0.4792, 0.6938, 0.1745]], "relaxed_in": "r²SCAN+U+rVV10 (U = 3 eV on W)", "starting_structure": "a calculated one from the Materials Project"}, "notes_on_the_results": {"notes": ["The crystal was relaxed again in BEEF-vdW, from its ground state's magnetic order, and its volume grew by 6.4%, its space group became C2/m and it lost its moments.", "Formation energy: −0.951 eV per atom, with a spread of 0.189, from bcc W (space group Im-3m) and Cl₂ molecules.", "In BEEF-vdW the crystal relaxed again into space group C2/m. So a difference from a value for the ground state's structure may be partly the structure's."], "on_the_method": {"uncertainty_of_the_calculation": {"formation energy": "0.19 eV per atom"}}}, "run_times": {"this_calculation": ["VASP, BEEF-vdW single point, 2 runs (20 atoms): 2.2 min (12 k-points, spin-polarised, light settings) and 4.7 min (64 k-points) on 32 vCPUs.", "The learned potential PET-OMat, finite-difference Hessian to precondition DFT's relaxation, 4 runs (20 atoms): 10 to 11 s each on 4 vCPUs (AMD EPYC), summing to 43 s.", "VASP, BEEF-vdW relaxation, 4 runs (20 atoms): from 11 min (24 k-points, 6 steps) to 2.6 h (48 k-points, spin-polarised, 20 steps) on 32 vCPUs, summing to 5.0 h.", "VASP, BEEF-vdW single point with its error ensemble (20 atoms, 48 k-points): 7.2 min on 32 vCPUs (AMD EPYC).", "VASP, BEEF-vdW single point with its error ensemble, 2 runs: 21 s (1 atom, 19×19×19 k-mesh) and 2.6 min (2 atoms, 1 k-point) on 16 vCPUs.", "Together these used 168 vCPU-hours."]}}